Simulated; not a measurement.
{"formula": "K2(N3)I", "space_group": "P4/mbm", "property": "electric field gradients and quadrupole couplings", "method": {"name": "r²SCAN", "program": "dft", "known_error": "In our tests on 74 crystals, 83 quadrupole couplings of various elements lay typically 10% from the measured ones, and within 25% four times in five, though small ones can be far off."}, "notes": ["The gradients are for atoms at rest. Vzz is the tensor's principal value of largest size. A coupling is the size of eQVzz/h, for the isotope's tabulated quadrupole moment Q (Stone, IAEA, INDC(NDS)-0833, 2021). A site's number counts its element's sites in the structure's order.", "Spin–orbit coupling is left out, which can move the gradients at and beside I. In our tests it moved some heavy elements' by next to nothing, and Bi's in Bi₂Se₃ by over half.", "The remaining notes are on the crystal's structure and ground state.", "r²SCAN makes azides too stable beside N₂. So an azide can seem stable though the real one would release energy by giving off N₂.", "The gap in r²SCAN is typically 20 to 30% too narrow, by our tests.", "With spin–orbit coupling a gap in r²SCAN is usually too narrow, so it needn't be nearer the real one than the gap without."], "structure": {"cell": {"a": 6.077, "c": 7.712}, "sites": [["K", "4e", 0, 0, 0.2661], ["N", "2c", 0, 0.5, 0.5], ["N", "4h", 0.1368, 0.6368, 0.5], ["I", "2d", 0, 0.5, 0]], "relaxed_in": "r²SCAN", "starting_structure": "a calculated one, made by putting other elements into a structure from the Materials Project or the Crystallography Open Database and relaxing it with the learned potential PET-OMat"}, "values": {"sites": {"K": {"Vzz_1e21_V_per_m2": 0.22, "asymmetry": 0.0, "isotope": "39K", "quadrupole_coupling_size_MHz": 0.325, "highest_NQR_line_MHz": 0.163}, "N1": {"Vzz_1e21_V_per_m2": -1.46, "asymmetry": 0.02, "isotope": "14N", "quadrupole_coupling_size_MHz": 0.721, "highest_NQR_line_MHz": 0.545}, "N2": {"Vzz_1e21_V_per_m2": 4.18, "asymmetry": 0.03, "isotope": "14N", "quadrupole_coupling_size_MHz": 2.07, "highest_NQR_line_MHz": 1.57}, "I": {"Vzz_1e21_V_per_m2": 2.38, "asymmetry": 0.7, "Vzz_axis": "along c (towards a neighbouring N)", "isotope": "127I", "quadrupole_coupling_size_MHz": 39.6, "highest_NQR_line_MHz": 11.0}}}, "ground_state": {"method": "r²SCAN", "program": "dft", "energy_above_hull_meV_per_atom": 8, "magnetic_order": "none"}, "notes_on_the_results": {"notes": ["By Löwdin's projections, I's p orbital along the axis of Vzz holds 1.91 electrons, and the two across it 1.91 each on average. These counts move charge from anions to cations, so they compare only between sites with like neighbours, and to about 0.03 electron. In our tests an imbalance of under 0.2 electron followed the gradient poorly."]}, "run_times": {"this_property": ["r²SCAN single point with electric field gradients (12 atoms, 150 k-points): 10 s on 4 vCPUs (Intel Xeon).", "r²SCAN single point (12 atoms, 150 k-points): 16 s on 4 vCPUs (Intel Xeon).", "Together these used 1.7 vCPU-minutes."]}}